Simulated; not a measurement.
{"formula": "Y5CuAg4", "space_group": "P4/mmm", "property": "relaxed structure and formation energy", "method": {"name": "r²SCAN", "program": "dft", "known_error": "On alloys and other crystals with few anions or none in our tests, it missed measured formation enthalpies by 0.05 eV per atom and volumes by 1.5% on average. Its competing phases and elements may have used any of our builds. Put on one zero, their energies agreed within 0.13 meV per atom in nine of ten, but about one magnetic run in fifty ended in another state."}, "notes": ["A learned potential took the relaxation's first steps, and DFT finished it. No distortion of lower symmetry was looked for, except any that an order of spins or orbitals brings, so the crystal may be unstable against one.", "The hull is built from a list of measured and predicted phases of these elements, in the same method. Most of those were relaxed by a learned potential and then loosely by DFT, which in a few left the potential's cell as it was.", "In our tests the cohesive energies of 22 transition metals missed by 0.4 eV per atom on average, and a compound carries its elements' errors in proportion.", "The states at the Fermi level are averaged over about 0.1 eV.", "A label such as Y1 counts that element's sites, in the structure's order.", "The formation energy is relative to hcp Y (ferromagnetic in r²SCAN, unlike the real metal; the moments lower that metal by about 40 meV per Y atom), fcc Cu and fcc Ag.", "Our list of phases has no other structure of this formula, so none was compared."], "structure": {"cell": {"a": 3.59, "c": 18.023}, "sites": [["Y", "1a", 0, 0, 0], ["Y", "2g", 0, 0, 0.2033], ["Y", "2g", 0, 0, 0.4073], ["Cu", "1d", 0.5, 0.5, 0.5], ["Ag", "2h", 0.5, 0.5, 0.1017], ["Ag", "2h", 0.5, 0.5, 0.3046]], "relaxed_in": "r²SCAN", "before_relaxation": {"source": "a calculated one from the Alexandria database", "space_group": "P4/mmm", "cell": {"a": 3.589, "c": 18.367}, "sites": [["Y", "1a", 0, 0, 0], ["Y", "2g", 0, 0, 0.2035], ["Y", "2g", 0, 0, 0.4073], ["Cu", "1d", 0.5, 0.5, 0.5], ["Ag", "2h", 0.5, 0.5, 0.1016], ["Ag", "2h", 0.5, 0.5, 0.3046]]}}, "values": {"formation_energy_eV_per_atom": -0.3, "energy_above_hull_meV_per_atom": 7, "cohesive_energy_eV_per_atom": 3.9, "band_gap_eV": 0.0, "states_at_fermi_level_per_eV_per_atom": 0.56, "unenhanced_sommerfeld_coefficient_mJ_per_K2_per_mol_of_atoms": 1.31, "density_g_per_cm3": 6.72, "volume_Å3_per_atom": 23.22, "magnetic_order": "none", "dimensions_of_bonding": 3, "is_polar": false, "nearest_neighbours_Å": {"Y–Cu": 3.04, "Y–Ag": 3.13}, "neighbours": {"Y1": "8 Ag at 3.13 Å and 6 Y (4 at 3.59 and 2 at 3.66 Å)", "Y2": "8 Ag at 3.13 Å and 6 Y (4 at 3.59, 1 at 3.66 and 1 at 3.68 Å)", "Y3": "4 Cu at 3.04 Å, 4 Ag at 3.14 Å and 6 Y (1 at 3.34, 4 at 3.59 and 1 at 3.68 Å)", "Cu": "8 Y at 3.04 Å and 2 Ag at 3.52 Å", "Ag1": "8 Y at 3.13 Å and 6 Ag (4 at 3.59, 1 at 3.66 and 1 at 3.67 Å)", "Ag2": "8 Y (4 at 3.13 and 4 at 3.14 Å), 1 Cu at 3.52 Å and 5 Ag (4 at 3.59 and 1 at 3.66 Å)"}, "shortest_distances_of_other_pairs_Å": {"Cu–Cu": 3.59}, "lowest_mixture_of_other_formulas": [{"formula": "YAg", "space_group": "Pm-3m", "share_of_atoms": 0.8, "formation_energy_eV_per_atom": -0.323, "structure_is_from": "the Materials Project"}, {"formula": "YCu", "space_group": "Pnma", "share_of_atoms": 0.2, "formation_energy_eV_per_atom": -0.242, "structure_is_from": "the Materials Project"}], "energy_above_that_mixture_meV_per_atom": 7}, "notes_on_the_results": {"notes": ["The relaxed crystal is itself among the listed phases, one from Alexandria.", "No lower state came from starting with parallel spins."]}, "run_times": {"relaxation_and_ground_state": ["The learned potential PET-MAD, first guess at the structure, which DFT may not use (10 atoms): 13 s on 4 vCPUs (AMD EPYC).", "r²SCAN single point, 5 runs (10 atoms): from 12 s (144 k-points, light settings) to 24 s (392 k-points) on 4 vCPUs (AMD EPYC), summing to 89 s.", "r²SCAN relaxation, 2 runs (10 atoms, 4 steps): 9 s (162 k-points) and 13 s (392 k-points) on 16 vCPUs (AMD EPYC).", "r²SCAN single point with band energies (10 atoms, 256 k-points, bands at 124 k-points): 12 s on 16 vCPUs (AMD EPYC).", "Together these used 16 vCPU-minutes."]}}